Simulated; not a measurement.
{"formula": "NaLuS2", "space_group": "R-3m", "property": "point defect", "of": {"defect": "Zr on Lu's site"}, "method": {"name": "r²SCAN supercell at one k-point, searched from several starting structures in PBEsol, corrected for its size, and set against HSE06's band edges", "program": "VASP 6.6.1, with our DFT code for the band edges and the permittivity, and pydefect 0.10.1 for the correction"}, "notes": ["Charges from +1 to −3 were calculated, in a supercell of 48 atoms whose images lie 10.4 Å apart. There, at one mean-value k-point, away from Γ, VASP relaxed 18 defect structures with PBEsol, and then, with r²SCAN, the best at each charge that the defect held. A relaxation stops, often at its first step in the second functional, once it is predicted to gain under 4 meV more in the first or 8 meV in the second, and that gain is counted. One that runs out of steps may have up to 50 meV left. The size correction (after Kumagai and Oba) uses a static permittivity of 8.2 to 14.1 by axis.", "Where Zr has a partly filled d or f shell, its levels are less sure, since r²SCAN misplaces such a shell.", "The remaining notes are on the crystal's structure and ground state.", "The gap in r²SCAN is typically 20 to 30% too narrow, by our tests."], "caution": "Some of these results are doubtful; see the notes after them.", "structure": {"cell": {"a": 3.886, "c": 19.825}, "sites": [["Na", "3a", 0, 0, 0], ["Lu", "3b", 0, 0, 0.5], ["S", "6c", 0, 0, 0.2414]], "relaxed_in": "r²SCAN", "starting_structure": "a measured one from the Crystallography Open Database"}, "values": {"host_band_gap_eV": 3.28, "stable_charges": [1, 0], "further_charges_may_be_stable": true, "transition_levels": [{"charges": "+1/0", "above_valence_band_eV": null, "below_conduction_band_eV": null}], "formation_energy_with_fermi_level_at_valence_band_top_eV": {"+1": -2.08, "0": null, "-1": 3.48, "-2": 7.04}, "formation_energy_with_fermi_level_in_mid_gap_eV": -0.45, "growth_for_these_energies": {"favours_the_defect": "most", "chemical_potentials_from_elements_at_0_K_eV": {"Zr": -0.95, "Lu": -2.37}, "in_equilibrium_with": ["solid ZrS (structure by analogy)", "solid Na₂ZrS₃ from the Materials Project"]}, "unpaired_electrons": {"+1": 0, "0": 1}}, "ground_state": {"method": "r²SCAN", "program": "our DFT code", "energy_above_hull_meV_per_atom": 0, "magnetic_order": "none"}, "notes_on_the_results": {"notes": ["Aligned by the mean electrostatic potential, HSE06's valence-band top lies 0.40 eV below r²SCAN's, and its conduction-band bottom 0.20 eV above r²SCAN's, whose gap is 2.68 eV with the supercell's settings. Unless it is said below, a deep level stays put while those edges move, so its depth changes by that edge's shift.", "It isn't known whether the defect can turn negative.", "At a charge of +1, it has 6 S at 2.60 Å, where Lu had 6 S at 2.69 Å. At a charge of 0 the defect has the localised electron. 74% of its orbital is on one Zr. The Zr's 6 bonds to S, of 2.60 Å, lengthen by between 0.02 and 0.06 Å.", "The following capture's numbers are only for information, and aren't settled, since the energy of one of its two charges isn't. At a charge of 0 the defect can capture a hole from the valence-band top, which frees 2.27 eV. The atoms then move, by 1.7 amu^½ Å in mass-weighted distance, and give 0.41 eV to phonons, so the emission peaks at 1.86 eV. Of that relaxation, 0.23 eV is the correction for the cell's size, mostly for the ions' polarisation beyond it. The motion and its forces are only those within the cell. By the forces that set off that motion, the phonons' mean energy is 33 meV, and so the Huang–Rhys factor is 13. That makes the band 0.27 eV wide at half its height in the cold, and 0.37 eV at 300 K. The two states' parabolas cross 2.1 eV up, which is the classical barrier to capture without light. Any error in HSE06's gap passes into these energies.", "At a charge of 0 the electron settles deeply on Zr, whose empty d levels r²SCAN may put far too low, so that charge's energy and levels aren't settled.", "These numbers aren't settled, and are only for information. With the Fermi level at the valence-band top, the formation energy came out at 0.18 eV at a charge of 0. A localised carrier's energy is from an orbital of the distorted cell without it, and moves with its band edge from r²SCAN to HSE06. Counted from the valence-band top, the runs put the level (+1/0) at 2.27 eV.", "With the Fermi level less than 2.08 eV above the valence-band top its energy is below zero, so it would form until it had pushed the Fermi level back.", "Only the nearest neighbours are listed, so longer bonds may be left out. HSE06 often makes so wide a gap too narrow, by a few tenths of an eV or, in the widest, by over 2 eV, so levels may lie further from one edge or both than is given, and one just inside the true gap may be missed. The edges' error also passes into the formation energies of charged states, and of those with a shallow or localised carrier."], "on_the_method": {"known_error": "Twenty donors' levels were 0.15 eV from measured ones on average, but the seven deeper than 0.1 eV were 0.4 off and the worst 1.4; formation energies were 0.5 eV off for Schottky and Frenkel pairs, nearly all in halides, and a like calculation of neutral oxygen vacancies was 0.8 eV off."}}, "run_times": {"this_property": ["Our DFT code, r²SCAN single point (4 atoms, 108 k-points): 4 s on 4 vCPUs (Intel Xeon).", "Our DFT code, HSE06 single point (4 atoms, 108 k-points): 8 s on 16 vCPUs (AMD EPYC).", "Our DFT code, r²SCAN single point with band energies (4 atoms, 256 k-points, bands at 4 k-points): 8 s on 4 vCPUs (Intel Xeon).", "Our DFT code, r²SCAN DFPT Γ-point phonons, permittivity and Born charges with their ground state (4 atoms, 108 k-points, further k-points of its own for the field's response): 42 s on 4 vCPUs (Intel Xeon).", "pydefect, finite-size charge corrections, 25 runs: 2 to 4 s each on 4 vCPUs, summing to 63 s.", "Its runs, timed or not, include those on the perfect crystal, and any on an element, but not those behind its hull of competing phases."]}}